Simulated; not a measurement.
{"formula": "ZrTiF6", "space_group": "R-3m", "property": "surface energy and band edges", "of": {"face": "(0 1 -1 2)", "termination": "F, with ZrTiF4 at 2.02 Å beneath it as cut"}, "method": {"name": "r²SCAN+U (U = 1.4 eV on Ti) on a slab, with HSE06 for the band edges that are marked so", "program": "dft", "known_error": "Magnets with a gap are untested, and on ten faces of other crystals ionisation energies were on average 0.8 eV too low in r²SCAN and 0.4 eV off in HSE06, and up to 1.7 and 1.1 too low. No slab in those tests had a U."}, "notes": ["The slab was started in the crystal's magnetic order, and no other was tried at the face.", "The band edges are the crystal's own, and leave out the face's states in the gap.", "The moments are sizes, for each element's outermost atoms, however deep those lie. Each is within a sphere whose radius is about 0.4 of its atom's shortest bond, so a change in that bond at the face changes the value by that alone.", "The cut parts a slightly buckled plane of atoms, and a face that ends in the whole plane can have very different values.", "The cut breaks 5.9 Ti–F (2.11 Å) bonds per nm², for the two new faces together.", "The slab is bare and stoichiometric. A learned potential (PET-OMat) chose its cut and starting positions, from which r²SCAN+U relaxed it, with its middle held. A reconstruction may have been missed.", "The remaining notes are on the crystal's structure and ground state.", "In our tests on five chlorides and bromides, the gap in r²SCAN with a U was up to 1.5 eV too narrow. We have tested no fluoride, whose gap may be several eV too narrow.", "r²SCAN+U can choose the wrong magnetic order, or give one to a crystal that really has none.", "With a U, an order of the d orbitals can distort a crystal far more than it really does."], "caution": "Some of these results are doubtful; see the notes after them.", "values": {"surface_energy_J_per_m2": 0.4, "ionisation_energy_eV": 4.17, "electron_affinity_eV": 2.85, "ionisation_energy_hse06_eV": 4.43, "electron_affinity_hse06_eV": 2.52, "gap_at_face_eV": 1.02, "empty_surface_states_below_conduction_bottom_eV": 0.3, "tensile_surface_stress_averaged_over_directions_N_per_m": 0.4, "outer_atoms_move_out_from_slab_middle_A": {"F": -0.03}, "moment_within_spheres_of_topmost_atoms_μB": {"Ti": 1.38}, "their_moment_within_spheres_in_the_crystal_μB": {"Ti": 1.38}}, "structure": {"cell": {"a": 5.866, "c": 14.2}, "sites": [["Zr", "3a", 0, 0, 0], ["Ti", "3b", 0, 0, 0.5], ["F", "18h", 0.1622, 0.8378, 0.082]], "relaxed_in": "r²SCAN+U (U = 1.4 eV on Ti)", "starting_structure": "a measured one from the Crystallography Open Database", "slab": {"atoms": 48, "thickness_A": 24.8, "surface_cell": {"a": 5.82, "b": 5.87, "gamma": 90.0}}}, "ground_state": {"method": "r²SCAN+U", "program": "dft", "energy_above_hull_meV_per_atom": 34, "magnetic_order": "antiferromagnetic"}, "notes_on_the_results": {"notes": ["In HSE06 the crystal and the slab may have their open shells in different states, so its band edges are less sure.", "In the slab's middle, the orbitals that have a U started from the crystal's own filling. Near its faces they went on from a thinner slab's, which had started from that too. The free atoms were slightly shaken. Some or all of the outer Ti ions ended in another filling than the crystal's. The outer ions' other fillings weren't searched, and one may lie lower.", "The remaining notes are on the crystal's structure and ground state.", "The crystal's structure is within 0.1 Å of space group Fm-3m.", "The crystal's relaxation began in space group Fm-3m with 8 atoms in the primitive cell, and didn't keep that symmetry."]}, "run_times": {"this_property": ["The learned potential PET-OMat, first guess at the structure, which DFT may not use (16 atoms): 10 s on 4 vCPUs (Intel Xeon).", "The learned potential PET-OMat, screening and relaxations of candidate slabs, 3 runs (at most 96 atoms): from 2.3 min (1 face) to 6.3 min (13 faces) on 16 vCPUs, summing to 11 min.", "r²SCAN+U relaxation in a fixed cell, 8 runs (spin-polarised): from 34 s (16 atoms, 42 k-points, 5 steps) to 15 min (48 atoms, 4 k-points, cell with vacuum, 28 steps) on 16 vCPUs (Intel Xeon), summing to 51 min.", "r²SCAN+U single point, 3 runs (16 atoms, spin-polarised): from 19 s to 31 s (both of those: 48 k-points) on 4 vCPUs (Intel Xeon), summing to 79 s.", "r²SCAN+U single point, 6 runs (spin-polarised, cell with vacuum): from 31 s (32 atoms, 9 k-points) to 3.1 min (48 atoms, 8 k-points) on 16 vCPUs (Intel Xeon), summing to 11 min.", "r²SCAN+U single point with band energies (48 atoms, 16 k-points, bands at 38 k-points, spin-polarised, cell with vacuum): 3.5 min on 16 vCPUs (Intel Xeon).", "r²SCAN+U single point with band energies (16 atoms, 24 k-points, bands at 1 k-point, spin-polarised): 15 s on 4 vCPUs (Intel Xeon).", "HSE06 single point with band energies (16 atoms, 24 k-points, bands at 3 k-points, spin-polarised): 50 s on 16 vCPUs (Intel Xeon).", "HSE06 single point, with its SCF unconverged (32 atoms, 9 k-points, spin-polarised, cell with vacuum): 4.6 min on 16 vCPUs (Intel Xeon).", "HSE06 single point (32 atoms, 9 k-points, spin-polarised, cell with vacuum): 66 min on 16 vCPUs (Intel Xeon).", "Together these used 40 vCPU-hours.", "These runs were for 4 cuts of its faces together."]}}